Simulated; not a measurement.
{"formula": "C10H7F3O3", "space_group": "P-1", "property": "spin–orbit splittings at the band edges", "method": {"name": "r²SCAN with spin–orbit coupling", "program": "dft", "known_error": "In our tests on 11 semiconductors with no atom heavier than tellurium, r²SCAN's split-off energies were typically 5% under the measured ones (in Carrier and Wei, arXiv:cond-mat/0403409), while its gaps are usually too narrow, and its spin splittings have had only one test against measurement (Sakano et al., arXiv:1205.3005)."}, "notes": ["The bands, and so the gap, were made self-consistent with spin–orbit coupling, with no atom moved.", "The crystal has an inversion, which with time reversal keeps every level twofold, so no band's spins are split.", "Coordinates of k are in the reciprocal axes of the conventional cell.", "The remaining notes are on the crystal's structure and ground state.", "In a crystal of molecules, the gap in r²SCAN+rVV10 was typically 35 to 45% narrower than by G₀W₀ in our tests."], "structure": {"cell": {"a": 5.859, "b": 8.455, "c": 10.071, "alpha": 66.24, "beta": 78.2, "gamma": 78.21}, "sites": [["C", "2i", 0.0389, 0.2193, 0.3131], ["C", "2i", 0.0818, 0.2116, 0.8215], ["C", "2i", 0.0701, 0.2056, 0.0648], ["C", "2i", 0.1623, 0.7096, 0.9402], ["C", "2i", 0.1494, 0.7035, 0.1812], ["C", "2i", 0.1901, 0.1669, 0.9436], ["C", "2i", 0.1818, 0.1604, 0.1945], ["C", "2i", 0.2219, 0.773, 0.6859], ["C", "2i", 0.2721, 0.6638, 0.0628], ["C", "2i", 0.3695, 0.681, 0.5855], ["H", "2i", 0.0772, 0.3506, 0.2884], ["H", "2i", 0.0933, 0.1339, 0.4192], ["H", "2i", 0.1744, 0.1804, 0.7288], ["H", "2i", 0.2364, 0.6695, 0.276], ["H", "2i", 0.369, 0.1011, 0.9476], ["H", "2i", 0.4252, 0.9337, 0.675], ["H", "2i", 0.4526, 0.601, 0.0637], ["O", "2i", 0.2778, 0.9399, 0.6384], ["O", "2i", 0.2906, 0.6674, 0.8266], ["O", "2i", 0.3835, 0.0847, 0.2059], ["F", "2i", 0.3152, 0.7663, 0.449], ["F", "2i", 0.331, 0.5154, 0.6297], ["F", "2i", 0.3995, 0.3203, 0.4202]], "relaxed_in": "r²SCAN+rVV10", "starting_structure": "a measured one from the Crystallography Open Database"}, "values": {"r²SCAN_gap_without_the_coupling_eV": 2.96, "r²SCAN_gap_with_the_coupling_eV": 2.96, "valence_top_at": "zone-boundary point k = (0.5, 0.5, 0)", "conduction_bottom_at": "zone-boundary point k = (0.5, 0.5, 0.5)", "valence_spin_splitting_meV": 0, "valence_spin_splitting_coefficient_α_eV_Å": 0, "conduction_spin_splitting_meV": 0, "conduction_spin_splitting_coefficient_α_eV_Å": 0}, "ground_state": {"method": "r²SCAN+rVV10", "program": "dft", "energy_above_hull_meV_per_atom": 261, "magnetic_order": "none"}, "notes_on_the_results": {"notes": ["Without the coupling, neither edge is a threefold level that lies clear of the other bands, so no split-off energy is given."]}, "run_times": {"this_property": ["r²SCAN single point, 2 runs (46 atoms): 9 s (24 k-points) and 15 s (96 k-points) on 16 vCPUs (AMD EPYC).", "r²SCAN single point with band energies, 3 runs (46 atoms, 24 k-points): from 14 s (bands at 45 k-points) to 22 s (bands at 90 k-points) on 16 vCPUs (AMD EPYC), summing to 52 s.", "r²SCAN+SOC single point with band energies (46 atoms, 24 k-points, with a search for the band edges over many further k-points): 24 s on 16 vCPUs (AMD EPYC).", "Together these used 27 vCPU-minutes."]}}